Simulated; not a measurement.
{"formula": "Ca2ScZn3", "space_group": "Cmmm", "property": "Bader charges", "method": {"name": "r²SCAN, with Bader's analysis of the density", "program": "our DFT code", "known_error": "In our tests on over 100 crystals, our DFT code's and VASP's mean charges of an element differed by 0.01 e in the median, and by about 0.3 e at most, in perchlorates, where our DFT code's match a calculation with all the electrons."}, "notes": ["Sites are numbered by element in the order of the structure's list, and are given only where an element's atoms differ by 0.05 e or more.", "A Bader charge is not an oxidation state: in a salt it's usually smaller, and in an alloy it also counts how the atoms share the space.", "Our own script averages the atoms' charges, and gives any maximum of the density on a bond between two like atoms of a non-metal or metalloid to those atoms.", "Electrons between the atoms, as in an electride, count as an atom's unless the density has a maximum there."], "structure": {"cell": {"a": 4.989, "b": 15.065, "c": 7.059}, "sites": [["Ca", "2a", 0, 0, 0], ["Ca", "2d", 0, 0, 0.5], ["Ca", "4i", 0, 0.3351, 0], ["Sc", "4j", 0, 0.3338, 0.5], ["Zn", "4l", 0, 0.5, 0.2752], ["Zn", "8n", 0, 0.1747, 0.2876]], "relaxed_in": "r²SCAN", "starting_structure": "a calculated one from the Alexandria database"}, "values": {"mean_charges_e": {"Ca": 1.29, "Sc": 1.42, "Zn": -1.33}, "charges_of_unlike_sites_e": {"Zn1": -1.38, "Zn2": -1.31}, "mean_basin_volumes_Å3": {"Ca": 15.0, "Sc": 13.3, "Zn": 29.8}}, "ground_state": {"method": "r²SCAN", "program": "our DFT code", "energy_above_hull_meV_per_atom": 33, "magnetic_order": "none"}, "run_times": {"this_property": ["Our DFT code, r²SCAN single point with Bader charges (12 atoms, 320 k-points): 44 s on 4 vCPUs (AMD EPYC)."]}}